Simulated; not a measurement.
{"formula": "La3SiSb", "space_group": "Cmmm", "property": "plasma frequency and Fermi velocity", "method": {"name": "r²SCAN+rVV10", "program": "The DFT code and BoltzTraP2 26.3.1", "known_error": "In our tests on 28 metals, its plasma frequencies missed the measured ones by 13% in the median and were mostly too high, most of all in the magnets Fe and FeSn, at 1.7 and 2.6 times the measured."}, "notes": ["BoltzTraP2 interpolated the bands from 1995 irreducible k-points. The sums over the Fermi surface are at 300 K, without spin–orbit coupling. The plasma frequency is Drude's, unscreened. All electrons are taken to have one mean free path λ, which isn't calculated. Correlations that make electrons heavier are left out."], "structure": {"cell": {"a": 12.011, "b": 11.971, "c": 4.276}, "sites": [["La", "4e", 0.25, 0.25, 0], ["La", "4h", 0.1615, 0, 0.5], ["La", "4j", 0, 0.3633, 0.5], ["Si", "4g", 0.346, 0, 0], ["Sb", "4i", 0, 0.1529, 0]], "relaxed_in": "r²SCAN+rVV10", "starting_structure": "a calculated one, made by putting other elements into a structure from the Materials Project or the Crystallography Open Database and relaxing it with the learned potential PET-OMat"}, "values": {"plasma_frequency_eV": 1.72, "rms_fermi_velocity_1e5_m_per_s": 2.77, "resistivity_times_mean_free_path_1e-16_ohm_m2": 51.2, "lowest_plasma_frequency_eV": 1.05, "highest_plasma_frequency_eV": 2.39, "resistivity_times_mean_free_path_along_best_axis_1e-16_ohm_m2": 27.4, "resistivity_times_mean_free_path_along_worst_axis_1e-16_ohm_m2": 115}, "ground_state": {"method": "r²SCAN+rVV10", "program": "dft", "energy_above_hull_meV_per_atom": 35, "magnetic_order": "none"}, "notes_on_the_results": {"notes": ["The plasma frequency is 2.39 eV along c, 1.42 along a and 1.05 along b, with a root mean square of 1.72. On their own k-mesh, these sums have 0.45 states per eV and atom at the Fermi level.", "The resistivity times λ is 27.4 × 10⁻¹⁶ Ω m² along c, 75.1 along a and 115 along b, with a harmonic mean of 51.2."]}, "run_times": {"this_property": ["r²SCAN+rVV10 single point with band energies, 9 runs (10 atoms, 168 k-points): from 14 s (bands at 52 k-points) to 81 s (bands at 1,995 k-points) on 16 vCPUs (AMD EPYC), summing to 4.8 min.", "BoltzTraP2, band interpolation and Boltzmann transport, 5 runs (10 atoms, 5 bands): from 2 s (301 irreducible k-points) to 13 s (1,995 irreducible k-points) on 4 vCPUs (AMD EPYC), summing to 25 s.", "Together these used 78 vCPU-minutes."]}}